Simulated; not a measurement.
{"formula": "CaNi2AsP", "space_group": "I4mm", "property": "electric field gradients and quadrupole couplings", "method": {"name": "r²SCAN", "program": "our DFT code", "known_error": "In our tests on 74 crystals, 83 quadrupole couplings of various elements lay typically 10% from the measured ones, and within 25% four times in five, though small ones can be far off."}, "notes": ["The gradients are for atoms at rest. Vzz is the tensor's principal value of largest size. A coupling is the size of eQVzz/h, for the isotope's tabulated quadrupole moment Q (Stone, IAEA, INDC(NDS)-0833, 2021).", "The gradient at Ni is less sure than the known error says. In our repeats of gradients over 0.3 × 10²¹ V/m² that passed our other checks, our DFT code's and VASP's sizes differed by over a quarter at 17 of 48 sites of Ni and 12 of 44 of Ir, against 4% of all others."], "caution": "Some of these results are doubtful; see the notes after them.", "values": {"sites": {"Ca": {"Vzz_1e21_V_per_m2": -0.53, "asymmetry": 0.0, "isotope": "43Ca", "quadrupole_coupling_size_MHz": 0.526, "highest_NQR_line_MHz": 0.113}, "Ni": {"Vzz_1e21_V_per_m2": 1.77, "asymmetry": 0.03, "isotope": "61Ni", "quadrupole_coupling_size_MHz": 6.94, "highest_NQR_line_MHz": 3.47}, "As": {"Vzz_1e21_V_per_m2": 14.6, "asymmetry": 0.0, "Vzz_axis": "along c (towards a neighbouring P)", "isotope": "75As", "quadrupole_coupling_size_MHz": 110, "highest_NQR_line_MHz": 54.8}, "P": {"Vzz_1e21_V_per_m2": 6.52, "asymmetry": 0.0}}}, "structure": {"cell": {"a": 3.961, "c": 9.684}, "sites": [["Ca", "2a", 0, 0, 0], ["Ni", "4b", 0, 0.5, 0.2418], ["As", "2a", 0, 0, 0.3746], ["P", "2a", 0, 0, 0.6323]], "relaxed_in": "r²SCAN", "starting_structure": "a calculated one from the Open Quantum Materials Database"}, "ground_state": {"method": "r²SCAN", "program": "our DFT code", "energy_above_hull_meV_per_atom": 29, "magnetic_order": "none"}, "notes_on_the_results": {"notes": ["By Löwdin's projections, As's p orbital along the axis of Vzz holds 1.10 electrons, and the two across it 1.37 each on average. These counts move charge from anions to cations, so they compare only between sites with like neighbours, and to about 0.03 electron. In our tests such counts followed large changes of a gradient, but not always those of about 10%.", "At Ca, Ni and P, a coarser mesh of k-points may change the gradient by up to a quarter, or by 0.04 × 10²¹ V/m² where it is small."]}, "run_times": {"this_property": ["Our DFT code, r²SCAN single point with electric field gradients, 2 runs (5 atoms): 31 s (3,087 k-points) and 38 s (5,400 k-points) on 4 vCPUs (AMD EPYC).", "Our DFT code, r²SCAN single point (5 atoms, 1,125 k-points): 19 s on 4 vCPUs (AMD EPYC).", "Together these used 5.9 vCPU-minutes."]}}